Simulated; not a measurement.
{"material": "amorphous Si₄₆B₃₀P₂₄ oxide", "nominal_atomic_percent": {"B": 10.1, "O": 66.33, "P": 8.08, "Si": 15.49}, "how_its_cells_were_made": "The learned potential PET-MAD-S 1.6 cooled 6 melts of about 99 atoms (starting temperature 4200 to 4500 K) at 120 K/ps, with its pressure corrected to DFT's, to 45% of their starting temperature, and then to 300 K in a few ps. VASP, in r²SCAN+rVV10 without spin, then relaxed each glass's atoms and volume at 0 K. Springs kept the hot anions from pairing. So fast a quench leaves more disorder than a real glass has, and the composition may really crystallise or unmix.", "cell": "Number 6 of 6. One cell's values scatter about the glass's.", "atoms_in_the_cell": {"B": 10, "O": 65, "P": 8, "Si": 15}, "structure": {"method": "A learned potential's quench, last relaxed in r²SCAN+rVV10 by our DFT code.", "cubic_cell_side_angstrom": 10.935, "positions_angstrom": {"B": [[9.37, 7.51, 10.21], [6.83, 1.28, 0.86], [9.75, 6.06, 5.55], [8.17, 2.89, 2.28], [4.41, 10.6, 4.52], [2.52, 10.09, 0.14], [1.05, 5.76, 4.17], [9.07, 10.6, 2.87], [5.63, 6.48, 3.17], [2.11, 8.21, 6.46]], "O": [[8.64, 9.49, 7.27], [0.68, 5.37, 0.43], [3.4, 0.43, 0.54], [7.97, 9.86, 3.22], [4.79, 6.32, 4.26], [7.39, 0.07, 5.57], [0.93, 9.97, 3.08], [1.96, 0.64, 8.18], [9.31, 7.15, 6.22], [2.68, 4.97, 9.88], [7.2, 0.43, 10.8], [3.02, 9.05, 1.04], [6.96, 6.25, 3.39], [7.36, 6.01, 0.78], [9.86, 7.13, 0.44], [7.41, 4.0, 2.25], [3.19, 10.31, 4.11], [5.18, 6.8, 1.92], [7.24, 0.69, 8.14], [10.01, 2.21, 9.17], [6.14, 9.49, 9.18], [4.47, 2.86, 4.05], [1.09, 0.34, 5.42], [9.55, 0.64, 3.73], [2.89, 7.7, 3.16], [8.14, 8.14, 10.14], [4.21, 5.22, 6.32], [7.69, 2.79, 5.19], [4.58, 0.7, 5.44], [2.87, 9.77, 9.72], [1.17, 10.4, 0.39], [2.72, 9.29, 7.3], [5.49, 9.93, 4.06], [0.88, 5.73, 2.86], [1.28, 7.3, 7.24], [1.38, 8.71, 5.35], [7.71, 1.68, 1.79], [9.47, 1.06, 6.9], [4.93, 4.28, 8.62], [8.86, 5.01, 5.34], [9.46, 3.03, 2.69], [3.36, 7.49, 5.95], [0.65, 9.41, 8.67], [5.5, 1.74, 0.9], [7.2, 8.42, 5.34], [9.74, 10.31, 1.71], [0.51, 1.39, 2.08], [2.37, 5.49, 4.71], [9.0, 3.51, 7.29], [2.7, 2.4, 5.79], [1.55, 7.16, 9.78], [0.37, 2.6, 4.45], [2.87, 6.57, 0.83], [5.68, 7.14, 10.11], [5.02, 4.84, 0.22], [5.01, 0.88, 9.52], [3.67, 2.71, 10.46], [0.4, 2.58, 6.99], [0.08, 5.95, 5.1], [6.83, 4.6, 6.78], [7.1, 7.43, 7.81], [9.44, 5.89, 2.45], [0.87, 7.8, 1.58], [4.98, 2.73, 6.57], [10.02, 7.32, 8.98]], "P": [[4.18, 2.2, 5.32], [9.99, 2.29, 7.72], [4.35, 1.38, 10.83], [1.89, 6.01, 10.7], [2.06, 10.14, 8.43], [3.62, 6.2, 5.24], [2.41, 7.87, 1.8], [8.07, 3.88, 6.06]], "Si": [[8.18, 0.08, 6.96], [4.13, 4.21, 10.0], [10.8, 6.39, 1.62], [1.16, 1.91, 5.69], [6.45, 0.09, 9.4], [7.9, 5.55, 2.24], [6.79, 8.02, 9.3], [1.65, 10.04, 4.51], [7.03, 9.82, 4.53], [5.26, 4.24, 7.05], [10.46, 1.92, 3.25], [0.39, 10.73, 1.75], [8.07, 8.08, 6.67], [0.57, 7.78, 8.58], [5.8, 6.24, 0.52]]}}, "density": {"method": "The volume that VASP's r²SCAN+rVV10 gave after the learned potential's quench.", "known_error": "It was 4% from the measured density (root mean square) in 45 oxide glasses and dense films.", "g_per_cm3": 2.31}, "thermal_conductivity": {"method": "Calculated by the harmonic theory of Allen and Feldman, in r²SCAN+rVV10 without spin, by our plane-wave PAW DFT code. That relaxed the cell's atoms again at its volume, to 0.003 eV/Å, and found its force constants by perturbation theory, at 500 eV and Γ. They were interpolated to 4×4×4 wavevectors, with the long-ranged forces of the Born charges. A mode's diffusivity sums its couplings to the others by the heat flux, and we gave that sum's delta function a Gaussian's standard deviation of 1.7 meV, which is four spacings of the lower half of the modes. The modes have Bose–Einstein statistics, and the structure is frozen at every temperature. Anharmonicity, the long free paths of sound waves, any electrons' heat and a film's interfaces are left out.", "known_error": "It usually reads low, and it failed its check on films. For about 55 bulk oxide glasses at room temperature, it gave a median 0.8 of the measured value, and 0.65 to 1.1 for eight in ten. About a quarter of those were measured as diffusivities, which we multiplied by our own heat capacities. For 19 oxide and nitride films the median was 0.8 too, but that range was 0.5 to 1.6, and it predicted the changes between one laboratory's films no better than assuming none. In–Zn and In–Ga–Zn oxides read 0.45 to 0.75, and no oxide of Hf or Zr could be checked. Other temperatures are nearly unchecked, and the cold values can be much lower still, as Si₃N₄'s was at 100 K.", "at_300_k_w_per_m_k": 0.746, "along_x_y_and_z_at_300_k_w_per_m_k": [0.864, 0.645, 0.728], "by_temperature_w_per_m_k": {"100 K": 0.365, "150 K": 0.504, "200 K": 0.607, "250 K": 0.685, "300 K": 0.746, "400 K": 0.833, "500 K": 0.89, "600 K": 0.928}}, "dielectric_response": {"method": "Perturbation theory in r²SCAN+rVV10 by our DFT code, on a shifted 2×2×2 mesh, with the ions' part from the harmonic modes at Γ. One soft mode can dominate that part in a cell.", "known_error": "These weren't themselves checked against measurements. In 356 oxide cells both constants were a median 2% above those of a method in VASP, whose static constant erred by about 25% against measured oxides. That one was 1.6 to 1.8 times too high for five of nine films with much La or Zr, and only 0.4 to 0.6 of the four highest measured constants, those of Nb₂O₅, SrTa₂O₆, LaLuO₃ and a bismuth borate.", "electronic_dielectric_constant": 2.25, "static_dielectric_constant": 4.22, "mean_born_charges_e": {"B": 2.41, "O": -1.56, "P": 3.52, "Si": 3.29}}, "run_times": ["r²SCAN+rVV10 relaxation, perturbation theory with a field and Allen–Feldman sums in our DFT code (98 atoms): 400 s on 16 vCPUs (AMD EPYC)."]}